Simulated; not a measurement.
{"title": "SF₆ breaking its S–F bond, on bare Si(100), with buckled dimers (p(2×2))", "sort": "an etchant's dissociation", "process": "chemical etching, by neutral molecules or atoms in a vacuum, with no ions, light or solvent", "equation": "the surface + SF₆(g) → 3 F (each on 1 Si) + SF₃ (on 1 Si)", "notation": "A star marks an atom that is bound to the rest of the solid, a dot a dangling bond, and (g) one molecule or atom in the gas.", "surface": "bare Si(100), with buckled dimers (p(2×2)).", "molecules": ["SF₆, sulfur hexafluoride"], "series": [{"series": "A molecule breaks one of its bonds on a bare surface (the surface: bare Si(100), with buckled dimers (p(2×2)))", "what_changes": "the etchant", "here": "SF₆"}, {"series": "A molecule breaks one of its bonds on a bare surface (the etchant: SF₆)", "what_changes": "the surface and its site", "here": "bare Si(100), with buckled dimers (p(2×2))"}], "method": {"slab": "The slab was cut from the bulk crystal, with 7 atomic layers and an H-capped back. The lowest 2 layers and their H are held. For this record DFT relaxed all but the 32 held atoms of the slab's 72 (Si₅₆H₁₆), in a periodic cell of 10.87 by 10.87 Å at 90° (1.18 nm²) that is 27.5 Å high.", "dft": "Plane-wave PAW DFT, with a cutoff of 570 eV (around which the plane waves fade out), a 2×2 mesh of k-points shifted from Γ by 0.5 and 0.5 of a step, Gaussian smearing of 0.01 eV and a dipole correction. Each gas is one molecule in a box, at the same cutoff. Structures were converged on r²SCAN+rVV10's own forces, to 0.03 eV/Å unless a doubt says otherwise, by our optimiser, in which a learned potential only chooses the next point. Each energy is then a single point with a search for lower electronic states, magnetic ones included. The values in HSE06-D3(BJ), rev-vdW-DF2 and RPBE are such single points on r²SCAN+rVV10's structures, and not those methods' own minima or saddles. RPBE has no dispersion term, so can put a state that dispersion binds, as it does a large adsorbed molecule, far too high.", "search": "Paths were searched with the potential PET-MAD (PET-MAD-S 1.6, learned from r²SCAN without spin), with D3(BJ) added. From 8 choices of reacting atoms it relaxed 100 poses with the bonds half made, tried to climb from 6 of them to saddles, and drove the bonds from 10 other starts, and found 7 paths, repeats included. The choices were of these sorts: with only F drawn to Si; with F drawn to Si and S to Si. 4 of the lowest paths were then tried in DFT. The record gives one that runs downhill from the gas if there is one, and otherwise the lowest, preferring those without side reactions. Each saddle has a negative curvature in DFT, and was followed down on both sides. A lower path, or another reaction altogether, may exist. Any barrier between the gas and the path's start wasn't searched for in DFT. Beside those counts, a second search from 24 new starts, with another learned potential, offered DFT no further path. The lowest product was sought from poses of the whole gas, and then by 633 relaxations in another learned potential, with the fragments set down at random sites or as in like cases' products. DFT relaxed 4 of the forms that those searches gave. The times that are listed leave out those searches' runs on the potentials.", "zero_point_terms": "They are harmonic, from the vibrations of 14 atoms at and around the reacting bonds, with all the others held.", "warnings": "The optimiser's points go through the program's interface for dynamics, which can warn of a trajectory's energy whenever the search jumps to an unrelated structure. A real change of electronic state at a given structure shows against its single point, and is then listed as a doubt."}, "known_errors": ["This sort of step hasn't been checked against measurements. Where 17 saddles from the same search were set against experiments, mostly for small molecules on silicon and metals, r²SCAN+rVV10's energy from the gas was off by 0.38 eV on average (70% of their mean size), and too low in 16.", "In a random 44 steps with a whole barrier, a harder search from another seed moved that by a mean 0.04 eV (3%), and lowered no highest saddle by over 0.05 eV, but in two it found only a barrier 0.3 or 0.5 eV (5 or 48%) higher. Of eight with a partial or stray path, it lowered one by 1.05 eV (75% of those barriers' mean). Of 11 with no barrier, it gave a saddle in one. ", "Energies are electronic ones, extrapolated to no smearing, with no zero-point, thermal or entropy terms and no spin–orbit coupling. They hold for this slab and coverage, and the slab's size wasn't varied for this case.", "The usual search tries only some starts, at nearby pairs of sites, so for a dissociation it can miss a much easier route, such as an attack from another side or by a farther atom."], "doubts": ["The p(2×2) buckling stands in for the real face's closely related c(4×2).", "Some of these results are doubtful; see the notes after them."], "reacting_bonds": {"mechanism_searched": "One S–F bond parts. The halves were drawn towards open atoms of the surface, but are free to end anywhere, or to part further.", "site_and_mechanism": "with only F drawn to Si", "bonds_to_break": ["F74–S73"], "pairs_that_the_search_drew_together": ["Si49–F74"]}, "outcome": "One saddle was found on the path. The lowest product found with no other bond of the gas parted is F (on 1 Si) + SF₅ (on 1 Si).", "values": [{"quantity": "barrier", "definition": "The energy of the saddle less that of the path's start.", "eV": {"r²SCAN+rVV10": 0.42, "HSE06-D3(BJ)": 0.71, "rev-vdW-DF2": 0.22, "RPBE": 0.34}, "agreement": "The slab's 3 methods with dispersion span 0.49 eV, or 117% of r²SCAN+rVV10's value.", "zero_point_term_to_add_eV": {"r²SCAN+rVV10": -0.07}}, {"quantity": "saddle's energy from the gas", "definition": "The energy of the saddle less that of the reactants apart. It's negative where the saddle lies below the gas's level.", "eV": {"r²SCAN+rVV10": 0.16, "HSE06-D3(BJ)": 0.44, "rev-vdW-DF2": 0.0, "RPBE": 0.48}, "agreement": "The slab's 3 methods with dispersion span 0.44 eV, or 275% of r²SCAN+rVV10's value. RPBE, without dispersion, has the same sign as r²SCAN+rVV10.", "zero_point_term_to_add_eV": {"r²SCAN+rVV10": -0.06}}, {"quantity": "reverse barrier", "definition": "The energy of the saddle less that of the path's end.", "eV": {"r²SCAN+rVV10": 8.53, "HSE06-D3(BJ)": 8.57, "rev-vdW-DF2": 8.4, "RPBE": 8.33}, "agreement": "The slab's 3 methods with dispersion span 0.17 eV, or 2% of r²SCAN+rVV10's value.", "zero_point_term_to_add_eV": {"r²SCAN+rVV10": 0.04}}, {"quantity": "largest rise", "definition": "Each method's own largest rise from one state to a later one, between the reactants and the products, among the states that it calculated. In r²SCAN+rVV10 it's from the path's start to the saddle.", "eV": {"r²SCAN+rVV10": 0.42, "HSE06-D3(BJ)": 0.71, "rev-vdW-DF2": 0.22, "RPBE": 0.48}, "agreement": "The slab's 3 methods with dispersion span 0.49 eV, or 117% of r²SCAN+rVV10's value.", "zero_point_term_to_add_eV": {"r²SCAN+rVV10": -0.07}}, {"quantity": "adsorption energy", "definition": "The energy of the path's start less that of the reactants apart. It's negative where the gas binds, before it reacts. Only places near the reacting sites were searched.", "eV": {"r²SCAN+rVV10": -0.26, "HSE06-D3(BJ)": -0.27, "rev-vdW-DF2": -0.23, "RPBE": 0.15}, "agreement": "The slab's 3 methods with dispersion agree on the sign, and span 0.04 eV, or 15% of r²SCAN+rVV10's value. RPBE, without dispersion, has the opposite sign to r²SCAN+rVV10.", "zero_point_term_to_add_eV": {"r²SCAN+rVV10": 0.01}}, {"quantity": "reaction energy", "definition": "The energy of the path's end less that of the reactants apart. It's negative where the step releases energy. The product is the minimum in which this path ends, and may not be the lowest.", "eV": {"r²SCAN+rVV10": -8.37, "HSE06-D3(BJ)": -8.13, "rev-vdW-DF2": -8.4, "RPBE": -7.85}, "agreement": "The slab's 3 methods with dispersion agree on the sign, and span 0.27 eV, or 3% of r²SCAN+rVV10's value. RPBE, without dispersion, has the same sign as r²SCAN+rVV10.", "zero_point_term_to_add_eV": {"r²SCAN+rVV10": -0.1}}, {"quantity": "reaction energy to the lowest product found, with no further reaction", "definition": "The energy of the same bond's splitting, to the lowest product of a separate search over sites and conformers, which a learned potential proposed and DFT relaxed. No path to that product was calculated. This case's series take this value. In it S73 is bonded to F79, F75, F77, F76, F78 and Si53; F74 is bonded to Si50. The path's own product is lower, but has reacted further.", "eV": {"r²SCAN+rVV10": -3.83, "HSE06-D3(BJ)": -3.68, "rev-vdW-DF2": -3.82, "RPBE": -3.16}, "agreement": "The slab's 3 methods with dispersion agree on the sign, and span 0.15 eV, or 4% of r²SCAN+rVV10's value. RPBE, without dispersion, has the same sign as r²SCAN+rVV10."}], "rate_constants": {"about": "log₁₀ of rates in s⁻¹ over one saddle at one site, by harmonic transition-state theory. Each takes its method's energies, and r²SCAN+rVV10's quantum vibrations of the atoms that the zero-point terms cover, with those under 50 cm⁻¹ raised to that. The spread is that of the methods with dispersion. It isn't the whole error, since tunnelling, other paths, anharmonic motion and the other atoms' entropy are left out. None is given where a barrier is too low for the theory, or from a molecule that the method binds by under 3kT. They haven't been checked against measurements, and aren't rates of growth or etching.", "tables": [{"of": "From the gas over the saddle. It's for a free site and an ideal gas at 1 Torr, and holds while adsorbed molecules mostly desorb again. None is given where they would mostly fill the site.", "rates": [{"celsius": 25, "log10_per_second": {"r²SCAN+rVV10": 0.0, "HSE06-D3(BJ)": -4.7, "rev-vdW-DF2": 2.8, "RPBE": -5.5}, "spread_in_decades": 7.5}, {"celsius": 250, "log10_per_second": {"r²SCAN+rVV10": 1.4, "HSE06-D3(BJ)": -1.3, "rev-vdW-DF2": 2.9, "RPBE": -1.8}, "spread_in_decades": 4.2}, {"celsius": 600, "log10_per_second": {"r²SCAN+rVV10": 2.3, "HSE06-D3(BJ)": 0.7, "rev-vdW-DF2": 3.2, "RPBE": 0.4}, "spread_in_decades": 2.5}]}, {"of": "From the path's start over the saddle. The molecule can desorb instead, so this doesn't rank gases by how readily they react.", "rates": [{"celsius": 25, "log10_per_second": {"r²SCAN+rVV10": 6.6, "HSE06-D3(BJ)": 1.7, "rev-vdW-DF2": 9.8, "RPBE": null}, "spread_in_decades": 8.1}, {"celsius": 250, "log10_per_second": {"r²SCAN+rVV10": 9.3, "HSE06-D3(BJ)": 6.5, "rev-vdW-DF2": 11.2, "RPBE": null}, "spread_in_decades": 4.7}, {"celsius": 600, "log10_per_second": {"r²SCAN+rVV10": 10.8, "HSE06-D3(BJ)": 9.1, "rev-vdW-DF2": null, "RPBE": null}}]}, {"of": "Backwards from the path's end over the saddle.", "rates": [{"celsius": 25, "log10_per_second": {"r²SCAN+rVV10": -132.9, "HSE06-D3(BJ)": -133.5, "rev-vdW-DF2": -130.6, "RPBE": -129.5}, "spread_in_decades": 2.9}, {"celsius": 250, "log10_per_second": {"r²SCAN+rVV10": -70.8, "HSE06-D3(BJ)": -71.1, "rev-vdW-DF2": -69.5, "RPBE": -68.8}, "spread_in_decades": 1.6}, {"celsius": 600, "log10_per_second": {"r²SCAN+rVV10": -37.8, "HSE06-D3(BJ)": -38.0, "rev-vdW-DF2": -37.0, "RPBE": -36.6}, "spread_in_decades": 1.0}]}]}, "notes": ["HSE06-D3(BJ)'s values are less sure, since the program warned of the surface before the step, the path's start, the saddle and the path's end (dispersion reference change)."], "states": {"about": "All of these are r²SCAN+rVV10's, unless a key names another method. An atom's number is its place in the cell, and a bonded neighbour is any atom within about 1.3 times the sum of the covalent radii, which at a saddle can be a mere contact. Energies count from the surface before the step, with any arriving gas far away. An imaginary wavenumber is from DFT's curvature along a direction that the optimiser's model gave, so its size is a lower limit. Bader's charges are left out where their basins were doubtful, and on a slab with covalent bonds between like atoms, where their signs can mislead. Löwdin's are on another scale, and are too positive by the electrons that their orbitals miss, as their mean shows. A slab's gap and edges are those of the whole thin slab at its k-points, surface states and underside included, so they aren't the material's own. Those points omit Γ, so they can overstate even the slab's gap, and serve only to compare states. Where a molecule has no bound empty level, its LUMO is a state of its box. The dipole is the whole cell's, and is positive where its positive end is on top.", "in_order": [{"state": "the surface before the step", "is": "a minimum", "bonded_neighbours_Å": {"Si49": "Si41 2.33, Si48 2.33, Si52 2.34"}, "loewdin_charges_e": {"Si49": 0.24, "mean of all atoms": 0.04}, "gap_eV": {"r²SCAN+rVV10": 0.45, "HSE06-D3(BJ)": 0.81}, "band_edges_from_the_vacuum_eV": {"r²SCAN+rVV10": {"highest_filled": -5.35, "lowest_empty": -4.9}, "HSE06-D3(BJ)": {"highest_filled": -5.51, "lowest_empty": -4.7}}, "dipole_e_Å": -0.23}, {"state": "the arriving gas", "is": "a molecule of SF₆", "lengths_Å": {"F74–S73": 1.57}, "bonded_neighbours_Å": {"S73": "F75 1.57, F79 1.57, F77 1.57, F78 1.57, F74 1.57, F76 1.57", "F74": "S73 1.57"}, "loewdin_charges_e": {"S73": 2.79, "F74": -0.37, "mean of all atoms": 0.08}, "homo_lumo_gap_eV": {"r²SCAN+rVV10": 8.23, "HSE06-D3(BJ)": 10.01}}, {"state": "the path's start", "is": "a minimum", "energy_eV": -0.26, "lengths_Å": {"F74–S73": 1.58, "Si49–F74": 3.46}, "bonded_neighbours_Å": {"Si49": "Si48 2.33, Si41 2.33, Si52 2.34", "S73": "F75 1.57, F79 1.57, F77 1.57, F76 1.58, F74 1.58, F78 1.58", "F74": "S73 1.58"}, "loewdin_charges_e": {"Si49": 0.25, "S73": 2.78, "F74": -0.37, "mean of all atoms": 0.05}, "gap_eV": {"r²SCAN+rVV10": 0.45, "HSE06-D3(BJ)": 0.81}, "dipole_e_Å": -0.15}, {"state": "the saddle", "is": "a saddle", "energy_eV": 0.16, "lengths_Å": {"F74–S73": 1.85, "Si49–F74": 1.93}, "imaginary_wavenumber_per_cm": 425, "bonded_neighbours_Å": {"Si49": "F74 1.93, Si41 2.35, Si48 2.36, Si52 2.38", "S73": "F79 1.55, F75 1.58, F77 1.58, F76 1.58, F78 1.59, F74 1.85", "F74": "S73 1.85, Si49 1.93"}, "loewdin_charges_e": {"Si49": 0.41, "S73": 2.61, "F74": -0.38, "mean of all atoms": 0.04}, "gap_eV": {"r²SCAN+rVV10": 0.21, "HSE06-D3(BJ)": 0.49}, "dipole_e_Å": 0.09}, {"state": "the path's end", "is": "a minimum", "energy_eV": -8.37, "lengths_Å": {"F74–S73": 3.7, "Si49–F74": 1.6}, "bonded_neighbours_Å": {"Si49": "F74 1.60, Si48 2.38, Si41 2.38, Si52 2.42", "S73": "F79 1.60, F75 1.70, F77 1.80, Si54 2.26", "F74": "Si49 1.60"}, "loewdin_charges_e": {"Si49": 0.72, "S73": 1.29, "F74": -0.46, "mean of all atoms": 0.04}, "gap_eV": {"r²SCAN+rVV10": 0.5, "HSE06-D3(BJ)": 0.8}, "dipole_e_Å": -0.75, "other_bonds_since_the_reactants": "Si50–F78, Si51–F76 and Si54–S73 formed, and S73–F76 and S73–F78 parted"}]}, "structures": {"about": "Positions in Å of the reacting groups and the atoms that hold them, with the vacuum along +z. The minima and saddles are r²SCAN+rVV10's. The slab is periodic in its plane, so two bonded atoms may be printed a cell apart.", "the path's start": "Si41 4.23 6.79 13.76; Si48 1.36 3.92 13.76; Si49 3.42 4.73 14.49; Si50 5.88 7.71 15.22; Si51 2.02 0.70 14.49; Si52 4.99 3.16 15.22; Si54 -0.46 8.61 15.21; S73 2.22 6.62 18.01; F74 1.29 5.88 16.96; F75 1.00 7.47 18.50; F76 2.56 7.72 16.93; F77 1.89 5.52 19.08; F78 3.45 5.76 17.51; F79 3.16 7.35 19.04", "the saddle": "Si41 4.22 6.77 13.74; Si48 1.37 3.91 13.72; Si49 3.33 4.80 14.67; Si50 5.88 7.70 15.18; Si51 2.02 0.70 14.48; Si52 4.97 3.17 15.24; Si54 -0.45 8.60 15.21; S73 2.83 6.07 17.94; F74 2.43 5.32 16.30; F75 1.27 6.24 18.14; F76 2.89 7.47 17.20; F77 2.75 4.62 18.56; F78 4.36 5.85 17.62; F79 3.14 6.71 19.32", "the path's end": "Si41 4.05 6.67 13.77; Si48 1.42 4.02 13.70; Si49 3.28 4.78 14.98; Si50 5.87 7.66 14.86; Si51 2.23 0.42 14.87; Si52 4.94 3.04 15.22; Si54 -0.70 8.71 14.82; S73 0.17 7.80 16.70; F74 2.84 5.25 16.45; F75 -0.01 9.31 17.46; F76 2.53 11.06 16.43; F77 0.16 6.23 15.84; F78 5.65 7.97 16.42; F79 -1.12 7.28 17.48"}, "notes_on_the_results": {"doubts": ["The program warned of the lowest product in HSE06-D3(BJ) (dispersion reference change).", "By the path's end, S73–F76 and S73–F78 parted too. The search didn't ask for that, and the energies include it."]}, "run_times": ["search for the step's paths with the learned potential PET-MAD and D3(BJ) (79 atoms): 1,707 s on 16 vCPUs (Intel Xeon).", "starts for a second search with the learned potential PET-MAD and D3(BJ) (79 atoms): 222 s on 8 vCPUs (Intel Xeon).", "searches for saddles and their ends with a learned potential, and not DFT (79 atoms): 189 s on one shared H100.", "r²SCAN+rVV10 relaxation, with the learned potential PET-MAD choosing the steps, 8 runs (72 to 79 atoms): 49 to 275 s each on 16 vCPUs (AMD EPYC, AMD EPYC 9755, Intel Xeon 6975P-C).", "r²SCAN+rVV10 single point, with a search for lower electronic states, 11 runs (72 to 79 atoms): 77 to 219 s each on 16 vCPUs (AMD EPYC, AMD EPYC 9755, Intel Xeon, Intel Xeon 6975P-C).", "r²SCAN+rVV10 relaxation of a molecule in the DFT code, with the learned potential PET-MAD choosing the steps (7 atoms): 19 s on 8 vCPUs (AMD EPYC).", "r²SCAN+rVV10 single point of a molecule in the DFT code, with a search for lower electronic states (7 atoms): 17 s on 8 vCPUs (AMD EPYC).", "r²SCAN+rVV10 search for saddles and their ends in the DFT code, with the learned potential PET-MAD choosing the steps (79 atoms): 2,394 s on 16 vCPUs (Intel Xeon 6975P-C).", "rev-vdW-DF2 single point, with a search for lower electronic states, 2 runs (72 to 79 atoms): 76 to 123 s each on 16 vCPUs (AMD EPYC 9755, Intel Xeon).", "RPBE single point, with a search for lower electronic states, 2 runs (72 to 79 atoms): 89 to 108 s each on 16 vCPUs (AMD EPYC 9755, Intel Xeon).", "HSE06-D3(BJ) single point, with a search for lower electronic states (79 atoms): 26 s on one H100.", "rev-vdW-DF2 single point of a molecule in the DFT code, with a search for lower electronic states (7 atoms): 13 s on 8 vCPUs (AMD EPYC).", "RPBE single point of a molecule in the DFT code, with a search for lower electronic states (7 atoms): 8 s on 8 vCPUs (AMD EPYC).", "HSE06-D3(BJ) single point of a molecule in the DFT code, with a search for lower electronic states (7 atoms): 31 s on 8 vCPUs (AMD EPYC).", "HSE06-D3(BJ) single point, with a search for lower electronic states (72 atoms): 764 s on 16 vCPUs (Intel Xeon).", "rev-vdW-DF2 single points on 3 structures in the DFT code, with a search for lower electronic states (79 atoms): 308 s on 16 vCPUs (Intel Xeon).", "RPBE single points on 3 structures in the DFT code, with a search for lower electronic states (79 atoms): 367 s on 16 vCPUs (Intel Xeon).", "HSE06-D3(BJ) single points on 3 structures in the DFT code, with a search for lower electronic states (79 atoms): 1,959 s on 16 vCPUs (Intel Xeon).", "r²SCAN+rVV10 force constants by finite differences in the DFT code, 4 runs (72 to 79 atoms): 553 to 1,377 s each on 16 vCPUs (AMD EPYC 9755, Intel Xeon 6975P-C, Intel Xeon Platinum 8488C).", "r²SCAN+rVV10 force constants by finite differences in the DFT code (7 atoms): 94 s on 8 vCPUs (AMD EPYC)."]}